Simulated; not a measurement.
{"formula": "HfP2Se6", "space_group": "R3", "property": "electronic permittivity and Born charges", "method": {"name": "HSE06 perturbation theory, with the ions held, on the structure from r²SCAN+rVV10", "program": "dft", "known_error": "In our tests of HSE06 on 19 crystals without moments, the electronic permittivity was typically 2% from the measured one, and at worst 35% too low."}, "notes": ["The indices and the reflectance, at normal incidence, hold well below the gap and above the vibrations, and the polarisability is by Clausius and Mossotti's relation. A single permittivity is a mean over directions, and the single index and the reflectance follow from the mean electronic permittivity. The principal indices are listed lowest first, and the birefringence is their spread.", "Tensors have x along a and y in the plane of a and b, and a Born tensor is that of the atom at its site's listed position, with a row for each direction of the field. An element's sites are numbered in the structure's order.", "The structure's stability wasn't tested in HSE06.", "The values leave out spin–orbit coupling.", "The remaining notes are on the crystal's structure and ground state.", "The gap in r²SCAN+rVV10 is typically 20 to 30% too narrow, by our tests."], "values": {"electronic_permittivity": 6.74, "refractive_index": 2.6, "principal_refractive_indices": [2.241, 2.757, 2.757], "birefringence": 0.515, "reflectance_below_the_gap": 0.197, "electronic_polarisability_Å3_per_formula_unit": 37.9, "electronic_permittivity_tensor": [[7.6, 0, 0], [0, 7.6, 0], [0, 0, 5.02]], "born_charges_e": [{"site": "Hf", "mean": 4.01, "tensor": [[4.53, -0.03, 0], [0.03, 4.53, 0], [0, 0, 2.98]]}, {"site": "P1", "mean": 1.95, "tensor": [[2.68, 1.24, 0], [-1.24, 2.68, 0], [0, 0, 0.5]]}, {"site": "P2", "mean": 1.95, "tensor": [[2.75, -1.19, 0], [1.19, 2.75, 0], [0, 0, 0.34]]}, {"site": "Se1", "mean": -1.31, "tensor": [[-1.8, -0.73, 0.42], [-0.85, -1.55, 0.51], [0.16, 0.35, -0.59]]}, {"site": "Se2", "mean": -1.32, "tensor": [[-2.25, -0.53, -0.65], [-0.4, -1.03, -0.19], [-0.34, 0.04, -0.69]]}]}, "structure": {"cell": {"a": 6.446, "c": 20.14}, "sites": [["Hf", "3a", 0, 0, 0], ["P", "3a", 0, 0, 0.2774], ["P", "3a", 0, 0, 0.3871], ["Se", "9b", 0.0059, 0.3609, 0.7517], ["Se", "9b", 0.0091, 0.6427, 0.5801]], "relaxed_in": "r²SCAN+rVV10", "starting_structure": "a calculated one from the Open Quantum Materials Database"}, "ground_state": {"method": "r²SCAN+rVV10", "program": "dft", "energy_above_hull_meV_per_atom": 0, "magnetic_order": "none"}, "run_times": {"this_property": ["HSE06 single point (9 atoms, 25 k-points): 11 s on 16 vCPUs (AMD EPYC).", "HSE06 DFPT permittivity and Born charges with their ground state (9 atoms, 25 k-points, further k-points of its own for the field's response): 1.8 min on 16 vCPUs (AMD EPYC).", "Together these used 32 vCPU-minutes."]}}